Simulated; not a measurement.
{"material": "Pd₂As on SiGe(110)", "family": "metallic compounds on silicon and germanium", "design": {"semiconductor": "SiGe", "face": "(110)", "contact": "Pd2As"}, "name": "Pd₂As on SiGe(110)", "semiconductor": "SiGe", "semiconductor_face": "(110)", "contact": "Pd2As", "contact_structure": "relaxed from COD 9012381", "contact_space_group": "Cmc2_1", "spin": "none, so any magnetic order is left out", "terminating_element": null, "segregated_element": null, "method": "Periodic cells of alternating semiconductor and contact, each with two interfaces and its own orientation of the contact, which takes the strain. The learned potential PET-MAD chose each cell's endings and arrangement. Our DFT code then relaxed all but the semiconductor's middle in r²SCAN (PAW, 480 eV). A barrier joins r²SCAN's Fermi level to the bulk's HSE06 band edges through the electrostatic potential in that middle, with spin–orbit coupling in the valence edge. It and the interface energy are means of the cell's two interfaces. The interface energy is against the bulk semiconductor and the strained contact, whose strain energy is the learned potential's, at the chemical potentials given, which are in the middle of any range that is left free, and against the pure element for any added atoms. That with no reservoir has each cell at the potentials that favour it least, of those that the two crystals allow. A relaxation has settled once its forces are under 0.12 eV/Å and the next step promises under 0.03 eV, or once they are under 0.35 eV/Å and two steps have gained under 0.03 eV.", "check_against_measurements": {"summary": "This method failed its comparison with measurements on such contacts. Against published barriers of 12 compound contacts on Si and Ge, half of them sputtered nitrides and most with one reading, it was 0.30 eV off (root mean square). The difference between two contacts was 0.36 eV off, which is worse than the 0.26 eV of predicting none, and had the right sign in only 7 of 18 pairs that differ by 0.2 eV or more. Three of the nitrides, including the worst miss, had an amorphous layer at the interface, which the calculation lacks, but it fails without them too. SiGe and interface energies are unchecked. So these values are this method's, and aren't known to be a real contact's.", "properties": {}}, "notes": ["arsenic's chemical potential is against its layers as r²SCAN relaxed them, which lie much further apart than in grey arsenic", "every interface is clean and at 0 K; the search lets the outer 3 to 4 Å of each crystal mix, which for a reactive metal can take up most or all of the contact, as that may be only 11 Å thick", "the search is short and can miss the lowest arrangement, and the barriers have no image lowering or band bending", "the k-mesh is shifted to leave out the zone's centre, so states at a band's very edge aren't sampled; a negative barrier means that the Fermi level lies in the band, and its size is rough", "VASP supplied the band edges' small steps from the k-mesh to the true extrema, and the spin–orbit shift", "SiGe is an ordered crystal, which stands for the alloy with equal parts"], "caution": "Some of these results are doubtful; see the notes after them.", "electron_barrier_eV": 0.81, "hole_barrier_eV": 0.23, "hse06_band_gap_eV": 1.03, "interface_energy_J_per_m2": -0.05, "interface_energy_with_no_reservoir_J_per_m2": 0.41, "values_are": "means over the cells", "cells_without_a_result": 0, "barrier_standard_error_eV": 0.07, "barrier_standard_error_is": "from the 0.14 eV by which such a contact's cells usually scatter", "chemical_potentials_against_the_elements_eV": {"Si": 0.01, "Ge": 0.01, "Pd": -0.28, "As": -0.58}, "cells": [{"contact_face": "(010)", "contact_strains_percent": [3.3, -5.6], "area_angstrom2": 65.2, "formula": "As18Ge39Pd50Si39", "electron_barrier_eV": 0.87, "hole_barrier_eV": 0.16, "interface_energy_J_per_m2": -0.09, "depth_of_the_deepest_atom_whose_bonding_differs_from_the_bulks_angstrom": 3.9, "k_mesh": [4, 4, 1], "largest_force_eV_per_angstrom": 0.091, "relaxation_settled": true, "thickest_mixed_layer_angstrom": 3.6, "contact_atoms": 68, "contact_atoms_over_3.6_angstrom_from_the_semiconductors": 36, "structure_from_the_learned_potential": {"lattice_angstrom": [[3.921, 5.545, 0.0], [-7.841, 5.545, 0.0], [-0.277, -2.491, 41.082]], "species": ["Pd", "Pd", "As", "As", "As", "Pd", "Pd", "Pd", "Si", "Ge", "Pd", "Pd", "Si", "Ge", "Pd", "Si", "Si", "Pd", "Ge", "Pd", "Si", "Pd", "Pd", "Pd", "Ge", "Ge", "Ge", "Si", "Si", "Ge", "Si", "Si", "Ge", "Ge", "Si", "Si", "Si", "Ge", "Ge", "Ge", "Si", "Si", "Si", "Ge", "Ge", "Ge", "Si", "Si", "Si", "Ge", "Ge", "Ge", "Si", "Si", "Si", "Ge", "Ge", "Ge", "Si", "Si", "Si", "Ge", "Ge", "Ge", "Si", "Si", "Si", "Ge", "Ge", "Ge", "Si", "Si", "Si", "Ge", "Ge", "Ge", "Ge", "Si", "Si", "Ge", "Si", "Ge", "Ge", "Si", "Ge", "Si", "Ge", "Si", "Ge", "Ge", "Pd", "Si", "Pd", "Pd", "Pd", "Si", "Pd", "Pd", "Pd", "Si", "Pd", "Ge", "Pd", "Pd", "As", "As", "As", "Pd", "Pd", "Pd", "Pd", "Pd", "Pd", "As", "As", "As", "Pd", "Pd", "Pd", "Pd", "Pd", "Pd", "Pd", "Pd", "Pd", "As", "As", "As", "As", "As", "As", "Pd", "Pd", "Pd", "Pd", "Pd", "Pd", "Pd", "Pd", "Pd", "As", "As", "As", "Pd", "Pd", "Pd"], "cartesian_positions_angstrom": [[-3.346, 4.465, -15.654], [-0.974, 2.702, -15.535], [-1.937, 9.299, -15.31], [0.503, 7.343, -15.302], [3.552, 5.788, -15.2], [-5.458, 6.204, -14.944], [1.642, 3.582, -14.696], [-3.446, 8.088, -13.713], [-3.242, 5.688, -13.656], [-0.488, 4.121, -13.465], [-2.755, 3.023, -13.229], [-0.988, 6.6, -13.225], [2.744, 4.984, -12.989], [-5.87, 7.525, -12.845], [-6.709, 5.279, -12.283], [1.14, 6.488, -12.084], [-2.002, 8.395, -11.838], [-0.397, 2.224, -11.774], [-4.24, 4.591, -11.756], [-4.431, 8.951, -11.255], [1.134, 3.577, -10.564], [-2.304, 3.778, -10.348], [-0.041, 5.504, -10.149], [-5.924, 6.945, -10.048], [-3.866, 10.944, -9.812], [-1.942, 7.085, -9.798], [1.983, 6.843, -9.713], [-3.899, 5.726, -9.655], [-5.906, 8.178, -8.003], [0.027, 4.2, -7.959], [-1.949, 2.832, -7.851], [-1.945, 8.372, -7.794], [-3.919, 4.205, -7.798], [-3.968, 9.609, -7.753], [-3.915, 5.581, -5.848], [-7.856, 5.538, -5.876], [0.023, 5.528, -5.925], [-1.928, 6.928, -5.879], [-5.9, 6.932, -5.911], [1.964, 6.939, -5.888], [-1.96, 8.317, -3.921], [-5.881, 8.317, -3.921], [-1.96, 2.772, -3.921], [-3.921, 4.158, -3.921], [-3.921, 9.703, -3.921], [0.0, 4.158, -3.921], [-3.921, 5.545, -1.96], [0.0, 0.0, -1.96], [0.0, 5.545, -1.96], [-1.96, 6.931, -1.96], [-5.881, 6.931, -1.96], [1.96, 6.931, -1.96], [-1.96, 8.317, 0.0], [-5.881, 8.317, 0.0], [-1.96, 2.772, 0.0], [-3.921, 4.158, 0.0], [-3.921, 9.703, 0.0], [0.0, 4.158, 0.0], [-3.921, 5.545, 1.96], [-7.841, 5.545, 1.96], [0.0, 5.545, 1.96], [-1.96, 6.931, 1.96], [-5.881, 6.931, 1.96], [1.96, 6.931, 1.96], [-1.96, 8.317, 3.921], [1.96, 2.772, 3.921], [-1.96, 2.772, 3.921], [-3.921, 4.158, 3.921], [-3.921, 9.703, 3.921], [0.0, 4.158, 3.921], [-3.932, 5.539, 5.881], [-7.845, 5.525, 5.907], [0.0, 5.549, 5.9], [-1.966, 6.925, 5.889], [-5.895, 6.93, 5.865], [1.972, 6.935, 5.89], [-3.93, 4.102, 7.808], [1.935, 2.795, 7.801], [-1.938, 2.787, 7.849], [-3.92, 9.68, 7.884], [-1.978, 8.273, 7.884], [-0.007, 4.209, 7.908], [-5.88, 6.854, 9.64], [-3.946, 5.477, 9.748], [-1.939, 1.383, 9.791], [-3.909, 11.011, 9.903], [-2.026, 6.945, 9.906], [-0.019, 5.557, 9.957], [-5.399, 8.182, 11.644], [-4.351, 4.228, 11.777], [-2.761, 8.423, 11.836], [-1.342, 2.478, 11.876], [0.268, 4.242, 11.9], [-0.136, 7.218, 11.978], [3.108, 5.007, 12.096], [-6.482, 4.966, 13.075], [0.659, 1.775, 13.181], [-2.349, 4.233, 13.246], [-4.507, 6.444, 13.278], [-2.093, 6.673, 13.351], [1.977, 6.918, 13.915], [1.391, 4.494, 14.097], [-2.949, 8.565, 14.666], [-0.42, 6.382, 14.984], [-3.023, 3.124, 15.43], [-5.493, 5.018, 15.472], [-0.038, 1.179, 15.545], [-5.651, 8.154, 15.586], [-0.514, 3.611, 15.517], [-3.046, 5.762, 15.606], [1.699, 6.69, 16.896], [-1.082, 8.513, 16.909], [-3.77, 10.253, 16.928], [1.651, 4.177, 17.483], [-0.89, 5.883, 17.394], [-3.524, 7.761, 17.218], [0.32, 2.082, 17.894], [-2.351, 3.904, 17.8], [-5.076, 5.883, 17.778], [2.731, 5.581, 19.336], [0.101, 7.393, 19.248], [-2.465, 9.278, 19.241], [0.002, 4.515, 19.425], [-2.635, 6.384, 19.266], [-5.166, 8.257, 19.388], [-1.453, 2.454, 19.894], [-4.031, 4.304, 19.861], [-6.634, 6.161, 19.897], [1.855, 4.289, 21.424], [-0.764, 6.143, 21.371], [-3.369, 8.041, 21.332], [-0.598, 0.822, 21.942], [-3.293, 2.731, 21.896], [-5.763, 4.521, 21.866], [-0.546, 3.652, 22.001], [-3.14, 5.637, 21.944], [-5.735, 7.391, 22.018], [0.863, 5.762, 23.295], [-1.789, 7.707, 23.459], [-4.174, 9.448, 23.382], [-1.516, 2.262, 23.9], [-4.206, 4.153, 23.89], [-6.838, 6.014, 23.901], [1.117, 3.054, 24.381], [-1.743, 4.871, 24.257], [-4.332, 6.672, 24.496]]}, "structure_relaxed_in_r2scan": {"lattice_angstrom": [[3.921, 5.545, 0.0], [-7.841, 5.545, 0.0], [-0.247, -2.398, 41.103]], "species": ["Pd", "Pd", "As", "As", "As", "Pd", "Pd", "Pd", "Si", "Ge", "Pd", "Pd", "Si", "Ge", "Pd", "Si", "Si", "Pd", "Ge", "Pd", "Si", "Pd", "Pd", "Pd", "Ge", "Ge", "Ge", "Si", "Si", "Ge", "Si", "Si", "Ge", "Ge", "Si", "Si", "Si", "Ge", "Ge", "Ge", "Si", "Si", "Si", "Ge", "Ge", "Ge", "Si", "Si", "Si", "Ge", "Ge", "Ge", "Si", "Si", "Si", "Ge", "Ge", "Ge", "Si", "Si", "Si", "Ge", "Ge", "Ge", "Si", "Si", "Si", "Ge", "Ge", "Ge", "Si", "Si", "Si", "Ge", "Ge", "Ge", "Ge", "Si", "Si", "Ge", "Si", "Ge", "Ge", "Si", "Ge", "Si", "Ge", "Si", "Ge", "Ge", "Pd", "Si", "Pd", "Pd", "Pd", "Si", "Pd", "Pd", "Pd", "Si", "Pd", "Ge", "Pd", "Pd", "As", "As", "As", "Pd", "Pd", "Pd", "Pd", "Pd", "Pd", "As", "As", "As", "Pd", "Pd", "Pd", "Pd", "Pd", "Pd", "Pd", "Pd", "Pd", "As", "As", "As", "As", "As", "As", "Pd", "Pd", "Pd", "Pd", "Pd", "Pd", "Pd", "Pd", "Pd", "As", "As", "As", "Pd", "Pd", "Pd"], "cartesian_positions_angstrom": [[-3.378, 4.34, -15.641], [-0.931, 2.693, -15.613], [-1.971, 9.344, -15.279], [0.511, 7.308, -15.339], [3.345, 5.674, -15.271], [-5.312, 6.241, -15.008], [1.671, 3.539, -14.632], [-3.434, 8.092, -13.684], [-3.233, 5.66, -13.683], [-0.538, 4.113, -13.532], [-2.705, 2.86, -13.244], [-1.023, 6.6, -13.284], [2.801, 4.911, -12.959], [-5.726, 7.444, -12.802], [-6.657, 5.232, -12.336], [1.091, 6.362, -12.073], [-1.921, 8.376, -11.836], [-0.286, 2.176, -11.899], [-4.165, 4.557, -11.76], [-4.355, 8.946, -11.167], [1.135, 3.604, -10.64], [-2.131, 3.772, -10.558], [-0.042, 5.506, -10.082], [-5.93, 6.954, -10.046], [-3.872, 10.983, -9.764], [-1.957, 7.137, -9.769], [1.991, 6.91, -9.767], [-3.85, 5.698, -9.674], [-5.935, 8.162, -7.968], [0.026, 4.179, -7.926], [-1.97, 2.844, -7.855], [-1.959, 8.401, -7.77], [-3.929, 4.242, -7.775], [-4.0, 9.614, -7.723], [-3.922, 5.59, -5.829], [-7.876, 5.556, -5.853], [0.01, 5.538, -5.907], [-1.939, 6.938, -5.874], [-5.912, 6.925, -5.891], [1.941, 6.949, -5.89], [-1.96, 8.317, -3.921], [-5.881, 8.317, -3.921], [-1.96, 2.772, -3.921], [-3.921, 4.158, -3.921], [-3.921, 9.703, -3.921], [0.0, 4.158, -3.921], [-3.921, 5.545, -1.96], [0.0, 0.0, -1.96], [0.0, 5.545, -1.96], [-1.96, 6.931, -1.96], [-5.881, 6.931, -1.96], [1.96, 6.931, -1.96], [-1.96, 8.317, 0.0], [-5.881, 8.317, 0.0], [-1.96, 2.772, 0.0], [-3.921, 4.158, 0.0], [-3.921, 9.703, 0.0], [0.0, 4.158, 0.0], [-3.921, 5.545, 1.96], [-7.841, 5.545, 1.96], [0.0, 5.545, 1.96], [-1.96, 6.931, 1.96], [-5.881, 6.931, 1.96], [1.96, 6.931, 1.96], [-1.96, 8.317, 3.921], [1.96, 2.772, 3.921], [-1.96, 2.772, 3.921], [-3.921, 4.158, 3.921], [-3.921, 9.703, 3.921], [0.0, 4.158, 3.921], [-3.917, 5.533, 5.877], [-7.832, 5.53, 5.897], [0.018, 5.557, 5.89], [-1.954, 6.92, 5.887], [-5.877, 6.921, 5.854], [1.989, 6.933, 5.875], [-3.912, 4.106, 7.802], [1.966, 2.772, 7.784], [-1.907, 2.818, 7.794], [-3.902, 9.67, 7.859], [-1.959, 8.279, 7.862], [0.039, 4.212, 7.885], [-5.842, 6.831, 9.643], [-3.905, 5.442, 9.77], [-1.905, 1.438, 9.752], [-3.903, 11.036, 9.839], [-2.008, 6.937, 9.868], [0.014, 5.608, 9.889], [-5.378, 8.182, 11.621], [-4.296, 4.194, 11.813], [-2.756, 8.459, 11.827], [-1.343, 2.53, 11.832], [0.297, 4.243, 11.819], [-0.253, 7.127, 11.943], [3.139, 5.003, 12.028], [-6.481, 4.97, 13.07], [0.637, 1.79, 13.147], [-2.282, 4.251, 13.291], [-4.537, 6.462, 13.338], [-2.136, 6.697, 13.365], [1.902, 6.857, 13.765], [1.326, 4.425, 14.049], [-2.958, 8.593, 14.674], [-0.438, 6.445, 14.991], [-2.977, 3.095, 15.442], [-5.546, 5.089, 15.474], [-0.17, 1.231, 15.485], [-5.661, 8.058, 15.552], [-0.435, 3.722, 15.671], [-3.05, 5.77, 15.635], [1.669, 6.678, 16.901], [-1.076, 8.579, 16.907], [-3.788, 10.332, 16.879], [1.677, 4.124, 17.48], [-0.948, 5.936, 17.394], [-3.534, 7.82, 17.244], [0.327, 2.051, 17.887], [-2.366, 3.926, 17.815], [-5.037, 5.906, 17.764], [2.707, 5.554, 19.322], [0.068, 7.38, 19.22], [-2.526, 9.275, 19.217], [-0.007, 4.492, 19.427], [-2.652, 6.373, 19.337], [-5.202, 8.227, 19.432], [-1.479, 2.439, 19.908], [-4.072, 4.304, 19.875], [-6.657, 6.151, 19.926], [1.818, 4.288, 21.415], [-0.788, 6.141, 21.349], [-3.393, 8.034, 21.347], [-0.578, 0.804, 21.916], [-3.303, 2.715, 21.826], [-5.817, 4.524, 21.837], [-0.585, 3.673, 22.026], [-3.165, 5.616, 21.986], [-5.735, 7.39, 22.051], [0.884, 5.792, 23.305], [-1.74, 7.72, 23.444], [-4.179, 9.44, 23.451], [-1.564, 2.297, 23.872], [-4.191, 4.165, 23.852], [-6.811, 5.993, 23.96], [1.016, 3.022, 24.383], [-1.781, 4.926, 24.357], [-4.3, 6.683, 24.498]]}}, {"contact_face": "(010)", "contact_strains_percent": [3.4, -5.6], "area_angstrom2": 87.0, "formula": "As24Ge51Pd68Si52", "electron_barrier_eV": 0.73, "hole_barrier_eV": 0.31, "interface_energy_J_per_m2": -0.18, "depth_of_the_deepest_atom_whose_bonding_differs_from_the_bulks_angstrom": 4.0, "k_mesh": [4, 2, 1], "largest_force_eV_per_angstrom": 0.063, "relaxation_settled": true, "thickest_mixed_layer_angstrom": 4.5, "contact_atoms": 92, "contact_atoms_over_3.6_angstrom_from_the_semiconductors": 47, "structure_from_the_learned_potential": {"lattice_angstrom": [[3.921, 5.545, 0.0], [-11.762, 5.545, 0.0], [4.571, -1.335, 41.12]], "species": ["As", "As", "As", "As", "Pd", "Pd", "Pd", "Pd", "Ge", "Pd", "Pd", "Ge", "Pd", "Si", "Pd", "Ge", "Si", "Pd", "Pd", "Pd", "Pd", "Pd", "Ge", "Si", "Pd", "Si", "Si", "Pd", "Pd", "Ge", "Si", "Pd", "Si", "Ge", "Pd", "Ge", "Si", "Si", "Si", "Si", "Si", "Ge", "Ge", "Ge", "Ge", "Si", "Si", "Si", "Si", "Ge", "Ge", "Ge", "Ge", "Si", "Si", "Si", "Si", "Ge", "Ge", "Ge", "Ge", "Si", "Si", "Si", "Si", "Ge", "Ge", "Ge", "Ge", "Si", "Si", "Si", "Si", "Ge", "Ge", "Ge", "Ge", "Si", "Si", "Si", "Si", "Ge", "Ge", "Ge", "Ge", "Si", "Si", "Si", "Si", "Ge", "Ge", "Ge", "Ge", "Si", "Si", "Si", "Si", "Ge", "Ge", "Ge", "Ge", "Ge", "Si", "Ge", "Si", "Si", "Ge", "Ge", "Si", "Si", "Ge", "Ge", "Ge", "Si", "Si", "Ge", "Si", "Pd", "Ge", "Si", "Pd", "Pd", "Ge", "Ge", "Pd", "Si", "Pd", "Ge", "Pd", "Si", "Pd", "Pd", "Pd", "Pd", "Si", "Pd", "Pd", "Pd", "Pd", "As", "As", "Pd", "As", "As", "Pd", "Pd", "Pd", "Pd", "Pd", "Pd", "Pd", "As", "As", "As", "As", "Pd", "Pd", "Pd", "Pd", "Pd", "Pd", "Pd", "Pd", "Pd", "Pd", "Pd", "Pd", "As", "As", "As", "As", "As", "As", "As", "As", "Pd", "Pd", "Pd", "Pd", "Pd", "Pd", "Pd", "Pd", "Pd", "Pd", "Pd", "Pd", "As", "As", "As", "As", "Pd", "Pd", "Pd", "Pd"], "cartesian_positions_angstrom": [[-5.373, 5.643, -15.204], [-0.875, 2.168, -15.159], [-4.164, 8.932, -15.05], [1.366, 4.962, -15.478], [-1.754, 8.522, -15.013], [-10.837, 5.95, -14.755], [-3.178, 4.273, -14.864], [-8.03, 7.305, -14.486], [-8.466, 9.656, -13.985], [0.754, 7.044, -14.152], [-0.449, 4.304, -13.89], [-1.901, 6.26, -14.056], [-5.837, 9.065, -13.121], [-9.323, 5.967, -12.929], [1.519, 2.647, -12.722], [-5.107, 6.57, -12.884], [-4.406, 3.232, -12.914], [-2.97, 7.93, -12.414], [-11.565, 5.537, -11.972], [-2.899, 4.961, -12.064], [-0.482, 6.624, -11.65], [-7.369, 6.875, -11.734], [2.07, 6.98, -12.097], [-8.061, 4.285, -11.534], [-5.621, 4.606, -11.405], [-0.656, 3.554, -11.626], [-8.425, 8.905, -11.099], [-6.222, 9.342, -10.218], [-9.87, 7.153, -10.129], [-2.237, 7.242, -10.017], [-3.928, 5.505, -9.86], [1.492, 4.789, -10.976], [-8.168, 5.611, -9.555], [-5.974, 6.815, -9.576], [-1.69, 4.302, -9.592], [-0.367, 0.509, -9.472], [0.43, 6.234, -9.375], [-2.127, 2.35, -8.248], [-9.804, 8.223, -8.026], [-1.966, 8.375, -7.9], [-5.917, 8.384, -7.76], [-3.866, 4.128, -7.869], [-7.919, 9.707, -7.816], [-7.859, 4.166, -7.672], [0.139, 4.267, -7.897], [-7.863, 5.602, -5.805], [-3.885, 5.522, -5.907], [-0.014, 0.016, -5.865], [0.008, 5.546, -5.876], [-5.867, 6.909, -5.85], [-1.946, 6.946, -5.925], [-9.827, 6.975, -5.928], [-1.96, 1.422, -5.947], [-5.881, 8.317, -3.921], [-5.881, 2.772, -3.921], [1.96, 2.772, -3.921], [-1.96, 2.772, -3.921], [-7.841, 4.158, -3.921], [-3.921, 4.158, -3.921], [-7.841, 9.703, -3.921], [0.0, 4.158, -3.921], [-7.841, 5.545, -1.96], [-3.921, 5.545, -1.96], [0.0, 0.0, -1.96], [0.0, 5.545, -1.96], [-5.881, 6.931, -1.96], [-1.96, 6.931, -1.96], [-9.802, 6.931, -1.96], [-1.96, 1.386, -1.96], [-5.881, 8.317, 0.0], [-5.881, 2.772, 0.0], [1.96, 2.772, 0.0], [-1.96, 2.772, 0.0], [-7.841, 4.158, 0.0], [-3.921, 4.158, 0.0], [-7.841, 9.703, 0.0], [0.0, 4.158, 0.0], [-7.841, 5.545, 1.96], [-3.921, 5.545, 1.96], [0.0, 0.0, 1.96], [0.0, 5.545, 1.96], [-5.881, 6.931, 1.96], [-1.96, 6.931, 1.96], [-9.802, 6.931, 1.96], [-1.96, 1.386, 1.96], [-5.881, 8.317, 3.921], [-5.881, 2.772, 3.921], [1.96, 2.772, 3.921], [-1.96, 2.772, 3.921], [-7.841, 4.158, 3.921], [-3.921, 4.158, 3.921], [-7.841, 9.703, 3.921], [0.0, 4.158, 3.921], [-7.843, 5.538, 5.905], [-3.926, 5.55, 5.888], [0.003, -0.017, 5.885], [-0.013, 5.552, 5.884], [-5.881, 6.941, 5.918], [-1.969, 6.947, 5.89], [-9.806, 6.922, 5.87], [-1.958, 1.374, 5.873], [-7.831, 9.618, 7.805], [-5.903, 2.816, 7.839], [-3.915, 4.139, 7.835], [1.922, 2.787, 7.807], [-1.965, 2.782, 7.811], [-0.026, 4.172, 7.848], [-7.86, 4.202, 7.913], [-5.851, 8.281, 7.938], [-7.823, 11.061, 9.686], [-1.976, 6.976, 9.788], [-1.953, 1.312, 9.695], [-9.81, 6.906, 9.704], [-3.917, 5.517, 9.81], [-0.028, 5.484, 9.883], [-5.892, 6.922, 9.946], [-7.865, 5.508, 9.96], [-1.584, 4.756, 11.71], [-2.839, 8.175, 11.873], [1.475, 2.403, 11.816], [1.162, 4.73, 11.857], [-8.458, 4.361, 11.962], [-8.061, 10.447, 11.989], [-1.927, 2.286, 11.982], [-0.481, 7.316, 12.172], [-4.012, 5.001, 12.116], [-5.21, 7.152, 12.351], [-7.682, 6.178, 13.402], [-8.644, 8.499, 13.423], [-6.254, 9.057, 13.447], [-10.311, 6.08, 13.389], [-5.855, 4.427, 13.513], [-2.681, 6.494, 13.745], [-3.147, 3.583, 13.778], [-0.334, 5.474, 13.748], [-0.13, 2.963, 13.631], [2.099, 6.217, 13.954], [-8.343, 4.177, 14.934], [-6.068, 7.147, 15.02], [-4.197, 5.508, 15.515], [2.074, 4.013, 15.514], [-0.105, 7.221, 15.557], [-2.373, 8.33, 15.568], [0.283, 1.224, 15.485], [-7.164, 9.758, 15.598], [-1.641, 4.768, 15.697], [-8.871, 6.916, 15.778], [0.239, 3.196, 16.982], [-4.338, 7.691, 17.083], [2.289, 6.1, 16.922], [-6.331, 4.96, 16.923], [-2.413, 2.906, 17.203], [-6.9, 7.495, 17.423], [-0.219, 5.652, 17.511], [-8.829, 4.681, 17.36], [-3.646, 4.951, 17.891], [-8.819, 9.005, 17.863], [-1.732, 7.56, 17.973], [-10.713, 6.105, 17.886], [-0.652, 2.274, 19.415], [-5.518, 6.462, 19.352], [1.345, 5.268, 19.417], [-7.472, 3.839, 19.291], [-1.454, 5.182, 19.634], [-6.389, 9.2, 19.335], [-3.388, 2.566, 19.51], [-8.329, 6.592, 19.366], [-3.199, 6.955, 19.989], [-8.066, 10.993, 20.008], [-5.177, 4.128, 20.111], [-10.089, 8.314, 19.931], [-1.762, 3.399, 21.382], [-6.65, 7.558, 21.349], [0.082, 6.201, 21.518], [-8.582, 4.819, 21.467], [-5.118, 5.749, 22.108], [1.978, 4.515, 22.0], [-2.882, 8.697, 21.935], [-0.224, 1.509, 22.178], [-2.352, 5.891, 22.177], [-7.0, 9.92, 22.034], [-4.04, 3.106, 22.205], [-8.993, 7.219, 22.005], [-0.471, 4.239, 23.362], [-5.223, 8.281, 23.429], [-2.693, 1.175, 23.754], [-7.373, 5.281, 23.721], [-3.841, 6.407, 24.179], [3.257, 5.395, 24.042], [-5.605, 3.524, 24.153], [1.371, 2.727, 23.775], [-3.032, 3.999, 24.672], [-7.932, 8.35, 24.375], [-1.396, 6.578, 24.748], [-10.024, 5.82, 24.26]]}, "structure_relaxed_in_r2scan": {"lattice_angstrom": [[3.921, 5.545, 0.0], [-11.762, 5.545, 0.0], [4.555, -1.46, 41.129]], "species": ["As", "As", "As", "As", "Pd", "Pd", "Pd", "Pd", "Ge", "Pd", "Pd", "Ge", "Pd", "Si", "Pd", "Ge", "Si", "Pd", "Pd", "Pd", "Pd", "Pd", "Ge", "Si", "Pd", "Si", "Si", "Pd", "Pd", "Ge", "Si", "Pd", "Si", "Ge", "Pd", "Ge", "Si", "Si", "Si", "Si", "Si", "Ge", "Ge", "Ge", "Ge", "Si", "Si", "Si", "Si", "Ge", "Ge", "Ge", "Ge", "Si", "Si", "Si", "Si", "Ge", "Ge", "Ge", "Ge", "Si", "Si", "Si", "Si", "Ge", "Ge", "Ge", "Ge", "Si", "Si", "Si", "Si", "Ge", "Ge", "Ge", "Ge", "Si", "Si", "Si", "Si", "Ge", "Ge", "Ge", "Ge", "Si", "Si", "Si", "Si", "Ge", "Ge", "Ge", "Ge", "Si", "Si", "Si", "Si", "Ge", "Ge", "Ge", "Ge", "Ge", "Si", "Ge", "Si", "Si", "Ge", "Ge", "Si", "Si", "Ge", "Ge", "Ge", "Si", "Si", "Ge", "Si", "Pd", "Ge", "Si", "Pd", "Pd", "Ge", "Ge", "Pd", "Si", "Pd", "Ge", "Pd", "Si", "Pd", "Pd", "Pd", "Pd", "Si", "Pd", "Pd", "Pd", "Pd", "As", "As", "Pd", "As", "As", "Pd", "Pd", "Pd", "Pd", "Pd", "Pd", "Pd", "As", "As", "As", "As", "Pd", "Pd", "Pd", "Pd", "Pd", "Pd", "Pd", "Pd", "Pd", "Pd", "Pd", "Pd", "As", "As", "As", "As", "As", "As", "As", "As", "Pd", "Pd", "Pd", "Pd", "Pd", "Pd", "Pd", "Pd", "Pd", "Pd", "Pd", "Pd", "As", "As", "As", "As", "Pd", "Pd", "Pd", "Pd"], "cartesian_positions_angstrom": [[-5.351, 5.669, -15.21], [-0.829, 2.245, -15.085], [-4.087, 9.129, -15.147], [1.436, 5.039, -15.471], [-1.723, 8.532, -15.001], [-10.817, 5.994, -14.778], [-3.133, 4.308, -14.85], [-8.041, 7.348, -14.487], [-8.503, 9.69, -13.939], [0.759, 7.084, -14.14], [-0.39, 4.411, -13.83], [-1.94, 6.301, -13.996], [-5.84, 9.086, -13.253], [-9.308, 5.982, -12.96], [1.511, 2.641, -12.707], [-5.075, 6.675, -12.915], [-4.414, 3.28, -12.922], [-2.87, 7.974, -12.339], [-11.534, 5.564, -12.02], [-2.841, 4.905, -12.037], [-0.448, 6.66, -11.647], [-7.367, 6.933, -11.762], [2.092, 7.088, -12.077], [-8.046, 4.331, -11.646], [-5.577, 4.728, -11.41], [-0.6, 3.661, -11.578], [-8.398, 8.947, -11.071], [-6.16, 9.361, -10.257], [-9.857, 7.174, -10.116], [-2.194, 7.209, -9.982], [-3.875, 5.488, -9.826], [1.546, 4.864, -11.089], [-8.184, 5.631, -9.588], [-5.974, 6.78, -9.606], [-1.777, 4.141, -9.537], [-0.271, 0.436, -9.51], [0.481, 6.219, -9.395], [-2.267, 2.331, -8.126], [-9.816, 8.209, -8.0], [-2.01, 8.375, -7.881], [-5.923, 8.345, -7.756], [-3.933, 4.118, -7.803], [-7.92, 9.672, -7.81], [-7.894, 4.167, -7.703], [0.13, 4.269, -7.946], [-7.885, 5.589, -5.812], [-3.906, 5.53, -5.879], [-0.008, -0.008, -5.86], [-0.014, 5.515, -5.884], [-5.884, 6.894, -5.849], [-1.96, 6.938, -5.921], [-9.842, 6.971, -5.917], [-1.972, 1.375, -5.909], [-5.881, 8.317, -3.921], [-5.881, 2.772, -3.921], [1.96, 2.772, -3.921], [-1.96, 2.772, -3.921], [-7.841, 4.158, -3.921], [-3.921, 4.158, -3.921], [-7.841, 9.703, -3.921], [0.0, 4.158, -3.921], [-7.841, 5.545, -1.96], [-3.921, 5.545, -1.96], [0.0, 0.0, -1.96], [0.0, 5.545, -1.96], [-5.881, 6.931, -1.96], [-1.96, 6.931, -1.96], [-9.802, 6.931, -1.96], [-1.96, 1.386, -1.96], [-5.881, 8.317, 0.0], [-5.881, 2.772, 0.0], [1.96, 2.772, 0.0], [-1.96, 2.772, 0.0], [-7.841, 4.158, 0.0], [-3.921, 4.158, 0.0], [-7.841, 9.703, 0.0], [0.0, 4.158, 0.0], [-7.841, 5.545, 1.96], [-3.921, 5.545, 1.96], [0.0, 0.0, 1.96], [0.0, 5.545, 1.96], [-5.881, 6.931, 1.96], [-1.96, 6.931, 1.96], [-9.802, 6.931, 1.96], [-1.96, 1.386, 1.96], [-5.881, 8.317, 3.921], [-5.881, 2.772, 3.921], [1.96, 2.772, 3.921], [-1.96, 2.772, 3.921], [-7.841, 4.158, 3.921], [-3.921, 4.158, 3.921], [-7.841, 9.703, 3.921], [0.0, 4.158, 3.921], [-7.848, 5.56, 5.896], [-3.929, 5.554, 5.875], [0.004, -0.008, 5.876], [-0.012, 5.564, 5.879], [-5.878, 6.95, 5.923], [-1.975, 6.942, 5.868], [-9.812, 6.94, 5.867], [-1.954, 1.38, 5.871], [-7.837, 9.642, 7.796], [-5.919, 2.839, 7.777], [-3.92, 4.137, 7.802], [1.921, 2.81, 7.792], [-1.954, 2.807, 7.789], [-0.026, 4.213, 7.855], [-7.862, 4.24, 7.9], [-5.855, 8.32, 7.929], [-7.838, 11.093, 9.667], [-2.014, 6.995, 9.714], [-1.959, 1.361, 9.701], [-9.822, 6.928, 9.684], [-3.953, 5.524, 9.758], [-0.056, 5.557, 9.869], [-5.884, 6.939, 9.921], [-7.866, 5.543, 9.967], [-1.578, 4.723, 11.711], [-2.832, 8.173, 11.817], [1.463, 2.422, 11.794], [1.147, 4.76, 11.809], [-8.472, 4.345, 11.931], [-8.03, 10.405, 11.965], [-1.93, 2.259, 12.02], [-0.493, 7.283, 12.162], [-4.016, 4.984, 12.055], [-5.138, 7.16, 12.335], [-7.718, 6.165, 13.415], [-8.708, 8.519, 13.443], [-6.317, 9.037, 13.391], [-10.312, 6.091, 13.376], [-5.887, 4.419, 13.462], [-2.676, 6.472, 13.759], [-3.185, 3.59, 13.748], [-0.292, 5.462, 13.715], [-0.085, 2.956, 13.64], [2.194, 6.127, 13.935], [-8.364, 4.1, 14.912], [-6.028, 7.098, 14.988], [-4.201, 5.357, 15.442], [2.055, 3.971, 15.586], [-0.08, 7.185, 15.493], [-2.376, 8.281, 15.547], [0.316, 1.201, 15.531], [-7.165, 9.721, 15.573], [-1.586, 4.71, 15.634], [-8.837, 6.859, 15.766], [0.198, 3.146, 17.094], [-4.352, 7.706, 17.109], [2.296, 6.074, 16.95], [-6.39, 4.959, 16.902], [-2.406, 2.886, 17.191], [-6.871, 7.452, 17.414], [-0.245, 5.64, 17.492], [-8.87, 4.654, 17.351], [-3.69, 4.884, 17.834], [-8.801, 8.914, 17.86], [-1.711, 7.589, 17.943], [-10.738, 6.079, 17.916], [-0.615, 2.249, 19.531], [-5.497, 6.416, 19.335], [1.314, 5.154, 19.378], [-7.445, 3.803, 19.298], [-1.482, 5.139, 19.623], [-6.36, 9.21, 19.383], [-3.336, 2.536, 19.508], [-8.329, 6.517, 19.402], [-3.183, 6.945, 19.974], [-8.088, 10.95, 20.065], [-5.151, 4.083, 20.084], [-10.044, 8.248, 19.953], [-1.782, 3.391, 21.49], [-6.602, 7.51, 21.331], [0.143, 6.136, 21.447], [-8.58, 4.839, 21.473], [-5.048, 5.652, 22.092], [2.026, 4.504, 21.981], [-2.964, 8.72, 21.985], [-0.192, 1.494, 22.243], [-2.265, 5.979, 22.167], [-6.953, 9.874, 22.085], [-4.099, 2.97, 22.205], [-8.941, 7.233, 22.023], [-0.426, 4.317, 23.385], [-5.369, 8.095, 23.485], [-2.704, 1.126, 23.766], [-7.337, 5.384, 23.777], [-3.829, 6.412, 24.185], [3.26, 5.36, 24.106], [-5.615, 3.545, 24.129], [1.37, 2.755, 23.78], [-2.994, 4.071, 24.555], [-8.0, 8.343, 24.458], [-1.425, 6.584, 24.836], [-10.036, 5.902, 24.266]]}}, {"contact_face": "(010)", "contact_strains_percent": [3.3, -5.6], "area_angstrom2": 65.2, "formula": "As24Ge39Pd60Si39", "electron_barrier_eV": 0.77, "hole_barrier_eV": 0.27, "interface_energy_J_per_m2": -0.11, "rough_electron_barriers_at_the_semiconductors_upper_and_lower_faces_from_the_field_in_its_middle_eV": [0.68, 0.85], "k_mesh": [4, 4, 1], "largest_force_eV_per_angstrom": 0.085, "relaxation_settled": true, "thickest_mixed_layer_angstrom": 2.3, "contact_atoms": 84, "contact_atoms_over_3.6_angstrom_from_the_semiconductors": 57, "structure_from_the_learned_potential": {"lattice_angstrom": [[3.921, 5.545, 0.0], [-7.841, 5.545, 0.0], [-4.935, -0.189, 44.758]], "species": ["Pd", "Pd", "Pd", "As", "As", "As", "Pd", "Pd", "Pd", "Si", "Pd", "Si", "Pd", "Pd", "Ge", "Pd", "Pd", "Pd", "Ge", "Si", "Ge", "Si", "Pd", "Si", "Ge", "Ge", "Si", "Ge", "Si", "Ge", "Si", "Si", "Si", "Ge", "Ge", "Si", "Si", "Si", "Ge", "Ge", "Ge", "Si", "Si", "Si", "Ge", "Ge", "Ge", "Si", "Si", "Si", "Ge", "Ge", "Ge", "Si", "Si", "Si", "Ge", "Ge", "Ge", "Si", "Si", "Si", "Ge", "Ge", "Ge", "Si", "Si", "Si", "Ge", "Ge", "Ge", "Si", "Si", "Si", "Ge", "Ge", "Ge", "Ge", "Si", "Si", "Ge", "Ge", "Si", "Ge", "Ge", "Si", "Si", "Ge", "Si", "Pd", "Pd", "Pd", "Ge", "Si", "Pd", "Si", "Pd", "Ge", "Ge", "Pd", "Pd", "Pd", "Pd", "Pd", "Pd", "As", "As", "As", "As", "As", "As", "Pd", "Pd", "Pd", "Pd", "Pd", "Pd", "Pd", "Pd", "Pd", "As", "As", "As", "Pd", "Pd", "Pd", "Pd", "Pd", "Pd", "As", "As", "As", "Pd", "Pd", "Pd", "Pd", "Pd", "Pd", "Pd", "Pd", "Pd", "As", "As", "As", "As", "As", "As", "Pd", "Pd", "Pd", "Pd", "Pd", "Pd", "Pd", "Pd", "Pd", "As", "As", "As", "Pd", "Pd", "Pd"], "cartesian_positions_angstrom": [[-7.378, 5.59, -15.835], [-2.099, 1.831, -15.67], [-4.927, 3.796, -15.661], [-4.984, 6.312, -15.629], [-2.381, 4.397, -15.516], [0.247, 2.52, -15.518], [1.678, 4.597, -15.227], [-0.847, 6.46, -15.089], [-3.715, 8.412, -15.079], [-1.818, 8.262, -13.672], [-3.293, 3.057, -13.481], [1.052, 6.168, -13.522], [-0.331, 1.101, -13.31], [-5.5, 5.592, -13.32], [-5.024, 9.558, -13.171], [-1.07, 6.397, -12.295], [0.444, 4.093, -12.16], [-3.658, 7.646, -12.196], [-3.3, 5.114, -12.143], [-6.214, 7.528, -11.999], [-1.529, 2.656, -11.755], [-3.301, 10.344, -11.736], [-1.326, 9.091, -11.399], [0.006, 5.45, -10.145], [-1.99, 6.973, -9.895], [1.92, 6.879, -9.741], [-3.965, 5.46, -9.775], [-5.857, 6.94, -9.677], [0.011, 0.058, -9.652], [-0.029, 4.194, -7.996], [-1.929, 8.291, -7.865], [-1.956, 2.753, -7.833], [1.957, 2.848, -7.827], [-3.901, 4.124, -7.793], [-3.879, 9.678, -7.79], [-3.924, 5.554, -5.872], [-7.828, 5.55, -5.864], [-0.006, 5.518, -5.944], [-1.951, 6.921, -5.885], [-5.883, 6.953, -5.889], [1.961, 6.917, -5.874], [-1.96, 8.317, -3.921], [-5.881, 8.317, -3.921], [-1.96, 2.772, -3.921], [-3.921, 4.158, -3.921], [-3.921, 9.703, -3.921], [0.0, 4.158, -3.921], [-3.921, 5.545, -1.96], [0.0, 0.0, -1.96], [0.0, 5.545, -1.96], [-1.96, 6.931, -1.96], [-5.881, 6.931, -1.96], [1.96, 6.931, -1.96], [-1.96, 8.317, 0.0], [-5.881, 8.317, 0.0], [-1.96, 2.772, 0.0], [-3.921, 4.158, 0.0], [-3.921, 9.703, 0.0], [0.0, 4.158, 0.0], [-3.921, 5.545, 1.96], [-7.841, 5.545, 1.96], [0.0, 5.545, 1.96], [-1.96, 6.931, 1.96], [-5.881, 6.931, 1.96], [1.96, 6.931, 1.96], [-1.96, 8.317, 3.921], [1.96, 2.772, 3.921], [-1.96, 2.772, 3.921], [-3.921, 4.158, 3.921], [-3.921, 9.703, 3.921], [0.0, 4.158, 3.921], [-3.914, 5.55, 5.893], [-7.862, 5.525, 5.89], [0.005, 5.541, 5.889], [-1.947, 6.933, 5.88], [-5.898, 6.912, 5.891], [1.96, 6.932, 5.876], [-3.967, 9.632, 7.813], [-1.94, 2.829, 7.803], [-1.956, 8.352, 7.823], [0.033, 4.177, 7.869], [-3.91, 4.192, 7.88], [-5.915, 8.25, 7.89], [-1.978, 6.969, 9.764], [-1.818, 1.454, 9.748], [-3.943, 10.866, 9.853], [0.022, 5.62, 9.814], [-5.953, 6.909, 9.93], [-3.964, 5.444, 9.97], [-2.091, 9.498, 11.041], [1.789, 5.265, 11.578], [-3.605, 7.164, 11.826], [-0.697, 4.483, 11.918], [-4.265, 9.445, 12.075], [-3.338, 4.288, 11.993], [-1.119, 2.047, 12.013], [1.461, 2.417, 12.182], [-0.844, 7.695, 12.178], [-5.482, 5.694, 12.828], [-0.144, 0.368, 13.575], [1.136, 7.444, 13.69], [-1.786, 6.165, 13.879], [0.7, 4.617, 14.06], [-1.63, 9.07, 14.113], [-4.388, 8.551, 14.264], [-1.654, 3.854, 14.792], [1.05, 2.275, 14.84], [-4.102, 6.022, 14.948], [-1.051, 7.629, 16.15], [1.556, 5.768, 16.19], [-3.584, 9.508, 16.422], [-2.326, 5.473, 16.62], [0.055, 3.703, 16.676], [-5.155, 7.443, 16.716], [-2.64, 2.61, 16.732], [-0.007, 0.834, 16.651], [-5.081, 4.543, 16.78], [-0.06, 6.109, 18.23], [2.424, 4.353, 18.173], [-2.662, 7.905, 18.144], [-1.588, 4.083, 18.742], [1.05, 2.209, 18.745], [-4.171, 5.913, 18.767], [-4.048, 3.302, 19.159], [-1.394, 1.521, 19.106], [-6.711, 5.142, 19.082], [0.504, 4.194, 20.284], [-4.694, 7.986, 20.227], [-2.082, 6.075, 20.28], [0.423, 6.826, 20.708], [2.998, 5.013, 20.712], [-2.218, 8.694, 20.7], [-2.068, 3.331, 21.256], [0.575, 1.468, 21.223], [-4.724, 5.229, 21.19], [-0.583, 5.436, 22.628], [2.02, 3.558, 22.628], [-3.24, 7.266, 22.609], [2.114, 6.429, 22.736], [-3.136, 10.13, 22.726], [-0.566, 8.316, 22.703], [-0.359, 2.986, 23.19], [-5.605, 6.668, 23.219], [-2.976, 4.832, 23.145], [0.322, 6.724, 24.739], [2.92, 4.851, 24.728], [-2.302, 8.548, 24.715], [-1.115, 4.642, 25.269], [1.51, 2.761, 25.287], [-3.834, 6.555, 25.267], [-1.195, 1.771, 25.314], [-6.48, 5.419, 25.347], [-3.836, 3.653, 25.274], [1.321, 5.219, 26.737], [-4.032, 8.947, 26.913], [-1.415, 7.116, 26.721], [-0.199, 3.262, 27.23], [-5.411, 6.898, 27.24], [-2.819, 5.099, 27.133], [-2.747, 2.437, 27.588], [-0.03, 0.68, 27.696], [-5.323, 4.256, 27.661]]}, "structure_relaxed_in_r2scan": {"lattice_angstrom": [[3.921, 5.545, 0.0], [-7.841, 5.545, 0.0], [-4.964, -0.176, 44.786]], "species": ["Pd", "Pd", "Pd", "As", "As", "As", "Pd", "Pd", "Pd", "Si", "Pd", "Si", "Pd", "Pd", "Ge", "Pd", "Pd", "Pd", "Ge", "Si", "Ge", "Si", "Pd", "Si", "Ge", "Ge", "Si", "Ge", "Si", "Ge", "Si", "Si", "Si", "Ge", "Ge", "Si", "Si", "Si", "Ge", "Ge", "Ge", "Si", "Si", "Si", "Ge", "Ge", "Ge", "Si", "Si", "Si", "Ge", "Ge", "Ge", "Si", "Si", "Si", "Ge", "Ge", "Ge", "Si", "Si", "Si", "Ge", "Ge", "Ge", "Si", "Si", "Si", "Ge", "Ge", "Ge", "Si", "Si", "Si", "Ge", "Ge", "Ge", "Ge", "Si", "Si", "Ge", "Ge", "Si", "Ge", "Ge", "Si", "Si", "Ge", "Si", "Pd", "Pd", "Pd", "Ge", "Si", "Pd", "Si", "Pd", "Ge", "Ge", "Pd", "Pd", "Pd", "Pd", "Pd", "Pd", "As", "As", "As", "As", "As", "As", "Pd", "Pd", "Pd", "Pd", "Pd", "Pd", "Pd", "Pd", "Pd", "As", "As", "As", "Pd", "Pd", "Pd", "Pd", "Pd", "Pd", "As", "As", "As", "Pd", "Pd", "Pd", "Pd", "Pd", "Pd", "Pd", "Pd", "Pd", "As", "As", "As", "As", "As", "As", "Pd", "Pd", "Pd", "Pd", "Pd", "Pd", "Pd", "Pd", "Pd", "As", "As", "As", "Pd", "Pd", "Pd"], "cartesian_positions_angstrom": [[-7.391, 5.588, -15.772], [-2.083, 1.812, -15.669], [-4.907, 3.787, -15.649], [-5.009, 6.312, -15.654], [-2.391, 4.371, -15.516], [0.284, 2.51, -15.551], [1.714, 4.577, -15.268], [-0.849, 6.439, -15.098], [-3.671, 8.377, -15.128], [-1.807, 8.247, -13.669], [-3.299, 2.982, -13.49], [1.055, 6.111, -13.535], [-0.373, 1.214, -13.286], [-5.532, 5.564, -13.326], [-5.016, 9.5, -13.188], [-1.063, 6.329, -12.31], [0.465, 4.09, -12.098], [-3.619, 7.554, -12.226], [-3.331, 5.019, -12.052], [-6.178, 7.518, -12.008], [-1.567, 2.746, -11.703], [-3.328, 10.341, -11.763], [-1.376, 9.044, -11.41], [0.011, 5.474, -10.109], [-1.969, 6.99, -9.872], [1.93, 6.904, -9.728], [-3.923, 5.499, -9.718], [-5.851, 6.938, -9.686], [0.013, 0.05, -9.654], [-0.025, 4.205, -7.974], [-1.937, 8.314, -7.839], [-1.953, 2.773, -7.807], [1.952, 2.841, -7.821], [-3.904, 4.14, -7.767], [-3.897, 9.682, -7.784], [-3.925, 5.56, -5.859], [-7.832, 5.55, -5.863], [-0.003, 5.534, -5.933], [-1.952, 6.926, -5.883], [-5.888, 6.952, -5.887], [1.965, 6.923, -5.867], [-1.96, 8.317, -3.921], [-5.881, 8.317, -3.921], [-1.96, 2.772, -3.921], [-3.921, 4.158, -3.921], [-3.921, 9.703, -3.921], [0.0, 4.158, -3.921], [-3.921, 5.545, -1.96], [0.0, 0.0, -1.96], [0.0, 5.545, -1.96], [-1.96, 6.931, -1.96], [-5.881, 6.931, -1.96], [1.96, 6.931, -1.96], [-1.96, 8.317, 0.0], [-5.881, 8.317, 0.0], [-1.96, 2.772, 0.0], [-3.921, 4.158, 0.0], [-3.921, 9.703, 0.0], [0.0, 4.158, 0.0], [-3.921, 5.545, 1.96], [-7.841, 5.545, 1.96], [0.0, 5.545, 1.96], [-1.96, 6.931, 1.96], [-5.881, 6.931, 1.96], [1.96, 6.931, 1.96], [-1.96, 8.317, 3.921], [1.96, 2.772, 3.921], [-1.96, 2.772, 3.921], [-3.921, 4.158, 3.921], [-3.921, 9.703, 3.921], [0.0, 4.158, 3.921], [-3.912, 5.543, 5.904], [-7.86, 5.533, 5.877], [0.003, 5.55, 5.88], [-1.949, 6.932, 5.874], [-5.896, 6.914, 5.891], [1.96, 6.938, 5.88], [-3.959, 9.635, 7.789], [-1.936, 2.822, 7.807], [-1.95, 8.35, 7.808], [0.017, 4.199, 7.86], [-3.906, 4.195, 7.908], [-5.926, 8.283, 7.862], [-1.998, 6.989, 9.775], [-1.843, 1.455, 9.76], [-3.935, 10.864, 9.82], [-0.011, 5.633, 9.799], [-5.985, 6.91, 9.859], [-4.004, 5.489, 9.981], [-2.111, 9.444, 11.014], [1.75, 5.257, 11.541], [-3.557, 7.162, 11.876], [-0.726, 4.48, 11.925], [-4.297, 9.431, 12.008], [-3.376, 4.297, 12.0], [-1.182, 2.065, 12.04], [1.44, 2.406, 12.118], [-0.842, 7.722, 12.225], [-5.546, 5.698, 12.72], [-0.186, 0.326, 13.562], [1.103, 7.481, 13.757], [-1.787, 6.175, 13.9], [0.722, 4.639, 14.063], [-1.662, 9.136, 14.129], [-4.415, 8.518, 14.2], [-1.595, 3.857, 14.804], [1.025, 2.235, 14.814], [-4.141, 5.927, 14.864], [-1.021, 7.602, 16.15], [1.595, 5.778, 16.183], [-3.572, 9.483, 16.32], [-2.394, 5.506, 16.642], [0.12, 3.694, 16.698], [-5.082, 7.395, 16.687], [-2.602, 2.616, 16.727], [0.031, 0.802, 16.678], [-5.116, 4.504, 16.78], [-0.078, 6.122, 18.195], [2.487, 4.301, 18.186], [-2.694, 7.94, 18.187], [-1.556, 4.08, 18.728], [1.059, 2.226, 18.716], [-4.152, 5.904, 18.722], [-4.022, 3.32, 19.133], [-1.407, 1.504, 19.089], [-6.659, 5.186, 19.083], [0.552, 4.255, 20.287], [-4.686, 7.971, 20.263], [-2.057, 6.114, 20.3], [0.423, 6.832, 20.71], [3.031, 4.997, 20.717], [-2.216, 8.697, 20.706], [-2.045, 3.342, 21.198], [0.567, 1.492, 21.187], [-4.689, 5.219, 21.18], [-0.568, 5.432, 22.632], [2.032, 3.577, 22.626], [-3.221, 7.294, 22.627], [2.111, 6.444, 22.72], [-3.125, 10.165, 22.746], [-0.529, 8.3, 22.682], [-0.347, 2.989, 23.206], [-5.588, 6.691, 23.24], [-2.962, 4.847, 23.147], [0.326, 6.728, 24.754], [2.928, 4.851, 24.724], [-2.307, 8.555, 24.731], [-1.133, 4.64, 25.235], [1.495, 2.771, 25.257], [-3.802, 6.53, 25.249], [-1.189, 1.75, 25.312], [-6.473, 5.434, 25.364], [-3.855, 3.646, 25.256], [1.277, 5.204, 26.766], [-4.038, 8.919, 26.916], [-1.423, 7.086, 26.762], [-0.198, 3.226, 27.236], [-5.421, 6.887, 27.251], [-2.823, 5.061, 27.126], [-2.74, 2.451, 27.55], [-0.053, 0.621, 27.715], [-5.337, 4.256, 27.679]]}}, {"contact_face": "(001)", "contact_strains_percent": [-0.6, -4.3], "area_angstrom2": 108.7, "formula": "As32Ge64Pd80Si65", "electron_barrier_eV": 0.87, "hole_barrier_eV": 0.16, "interface_energy_J_per_m2": 0.18, "k_mesh": [4, 2, 1], "largest_force_eV_per_angstrom": 0.05, "relaxation_settled": true, "thickest_mixed_layer_angstrom": 3.2, "contact_atoms": 112, "contact_atoms_over_3.6_angstrom_from_the_semiconductors": 65, "structure_from_the_learned_potential": {"lattice_angstrom": [[-7.841, 5.545, 0.0], [-3.921, -11.089, 0.0], [-1.488, -3.536, 41.009]], "species": ["As", "As", "As", "As", "As", "As", "As", "As", "Pd", "Pd", "Pd", "Pd", "Pd", "Pd", "Pd", "Ge", "Pd", "Pd", "Pd", "Pd", "Pd", "Si", "Ge", "Si", "Pd", "Ge", "Ge", "Si", "Pd", "Si", "Si", "Pd", "Si", "Si", "Ge", "Si", "Si", "Ge", "Ge", "Ge", "Si", "Ge", "Si", "Si", "Ge", "Si", "Ge", "Ge", "Ge", "Ge", "Si", "Si", "Si", "Si", "Si", "Si", "Si", "Ge", "Ge", "Ge", "Ge", "Ge", "Si", "Si", "Si", "Si", "Si", "Ge", "Ge", "Ge", "Ge", "Ge", "Si", "Si", "Si", "Si", "Si", "Ge", "Ge", "Ge", "Ge", "Ge", "Si", "Si", "Si", "Si", "Si", "Ge", "Ge", "Ge", "Ge", "Ge", "Si", "Si", "Si", "Si", "Si", "Ge", "Ge", "Ge", "Ge", "Ge", "Si", "Si", "Si", "Si", "Si", "Ge", "Ge", "Ge", "Ge", "Ge", "Si", "Si", "Si", "Si", "Si", "Ge", "Ge", "Ge", "Ge", "Ge", "Ge", "Ge", "Ge", "Si", "Ge", "Si", "Si", "Ge", "Si", "Si", "Si", "Si", "Si", "Ge", "Ge", "Si", "Ge", "Ge", "Si", "Ge", "Pd", "Ge", "Pd", "Pd", "Ge", "Ge", "Pd", "Pd", "Pd", "Si", "Pd", "Si", "Pd", "Pd", "Si", "Pd", "Si", "Ge", "Ge", "Pd", "Pd", "Pd", "Pd", "Pd", "Si", "Pd", "Pd", "As", "As", "As", "As", "As", "As", "As", "As", "Pd", "Pd", "Pd", "Pd", "Pd", "Pd", "Pd", "Pd", "Pd", "Pd", "Pd", "Pd", "Pd", "Pd", "Pd", "Pd", "As", "As", "As", "As", "As", "As", "As", "As", "Pd", "Pd", "Pd", "Pd", "Pd", "Pd", "Pd", "Pd", "Pd", "Pd", "Pd", "Pd", "Pd", "Pd", "Pd", "Pd", "As", "As", "As", "As", "As", "As", "As", "As", "Pd", "Pd", "Pd", "Pd", "Pd", "Pd", "Pd", "Pd", "Pd", "Pd", "Pd", "Pd", "Pd", "Pd", "Pd", "Pd"], "cartesian_positions_angstrom": [[-4.152, -1.037, -15.499], [-1.316, 0.411, -15.602], [-7.235, -2.455, -15.417], [-7.071, -7.14, -15.415], [-8.876, 1.341, -15.38], [-6.029, 2.656, -15.331], [-10.156, -3.96, -15.317], [-3.823, -5.816, -14.976], [-4.951, -8.144, -14.573], [-9.264, -1.108, -14.444], [-5.117, 0.861, -13.862], [-5.382, -1.859, -13.465], [-6.039, -5.551, -13.651], [-8.384, -3.767, -13.402], [-10.015, -6.698, -13.277], [-7.271, -0.266, -13.157], [-2.18, 0.443, -13.284], [-7.827, 2.169, -13.116], [-3.679, -4.052, -13.071], [-7.453, -8.054, -13.074], [-11.19, -4.12, -12.91], [-5.974, -3.729, -12.191], [-8.035, -5.879, -12.102], [-5.595, 2.374, -12.052], [-3.97, -6.888, -12.091], [-3.597, -1.089, -11.965], [-0.414, -0.931, -12.071], [-5.47, -8.723, -11.979], [-9.366, -0.018, -11.834], [-1.977, -2.986, -11.752], [-9.767, -2.566, -11.746], [-7.436, -1.97, -11.413], [-3.886, -5.67, -10.011], [-7.805, -0.076, -9.865], [-5.845, 1.353, -9.853], [-3.869, -0.011, -9.806], [-7.856, 5.544, -9.838], [-9.855, -4.05, -9.771], [-5.861, -4.222, -9.812], [-1.938, 1.414, -9.77], [-7.904, -5.438, -9.758], [-1.984, -4.181, -9.658], [-5.878, 2.745, -7.892], [-5.86, -2.778, -7.888], [-3.916, -6.889, -7.899], [-5.865, -8.276, -7.851], [-7.861, -6.943, -7.879], [-3.908, -1.387, -7.842], [-7.821, 4.149, -7.871], [-7.829, -1.399, -7.852], [-9.824, -2.736, -7.796], [-1.947, -2.759, -7.772], [-3.918, 0.006, -5.883], [-7.843, -5.549, -5.9], [0.002, -0.006, -5.895], [-3.928, -5.548, -5.902], [-7.828, -0.012, -5.887], [-5.877, -4.152, -5.9], [-5.878, 1.391, -5.895], [-1.954, -4.178, -5.852], [-1.955, 1.399, -5.897], [-9.802, -4.16, -5.871], [-5.881, -8.317, -3.921], [-5.881, -2.772, -3.921], [-9.802, -2.772, -3.921], [-1.96, -2.772, -3.921], [-5.881, 2.772, -3.921], [-3.921, -1.386, -3.921], [-7.841, -6.931, -3.921], [-7.841, 4.158, -3.921], [-3.921, -6.931, -3.921], [-7.841, -1.386, -3.921], [-3.921, -5.545, -1.96], [-3.921, 0.0, -1.96], [-7.841, 0.0, -1.96], [-11.762, -5.545, -1.96], [-7.841, -5.545, -1.96], [-1.96, 1.386, -1.96], [-5.881, -4.158, -1.96], [-9.802, -4.158, -1.96], [-1.96, -4.158, -1.96], [-5.881, 1.386, -1.96], [-1.96, -2.772, 0.0], [-5.881, -8.317, 0.0], [-5.881, 2.772, 0.0], [-9.802, -2.772, 0.0], [-5.881, -2.772, 0.0], [-3.921, -6.931, 0.0], [-3.921, -1.386, 0.0], [-7.841, -1.386, 0.0], [-7.841, 4.158, 0.0], [-7.841, -6.931, 0.0], [-11.762, -5.545, 1.96], [-3.921, -5.545, 1.96], [-7.841, -5.545, 1.96], [-7.841, 0.0, 1.96], [-3.921, 0.0, 1.96], [-1.96, -4.158, 1.96], [-1.96, 1.386, 1.96], [-5.881, 1.386, 1.96], [-9.802, -4.158, 1.96], [-5.881, -4.158, 1.96], [-9.802, -2.772, 3.921], [-1.96, -2.772, 3.921], [-5.881, -2.772, 3.921], [-5.881, 2.772, 3.921], [-5.881, -8.317, 3.921], [-7.841, 4.158, 3.921], [-3.921, -6.931, 3.921], [-7.841, -6.931, 3.921], [-7.841, -1.386, 3.921], [-3.921, -1.386, 3.921], [-7.875, 0.003, 5.872], [0.005, 0.006, 5.886], [-3.903, 0.022, 5.859], [-7.837, -5.542, 5.873], [-3.931, -5.572, 5.927], [-9.801, -4.139, 5.921], [-1.985, -4.156, 5.907], [-5.884, -4.157, 5.891], [-5.888, 1.367, 5.857], [-1.936, 1.414, 5.921], [-3.931, -1.408, 7.767], [-7.796, -6.967, 7.796], [-7.839, 4.147, 7.823], [-5.93, -2.705, 7.813], [-7.902, -1.351, 7.846], [-5.864, 2.787, 7.785], [-1.969, -2.771, 7.892], [-3.905, -6.922, 7.959], [-9.821, -2.816, 7.961], [-5.848, -8.365, 7.971], [-7.835, -5.553, 9.715], [-7.891, 0.202, 9.705], [-3.957, -0.107, 9.75], [-5.822, 1.441, 9.755], [-5.952, -4.013, 9.8], [-3.974, -5.389, 9.866], [-1.923, 1.185, 9.905], [-9.856, -4.257, 9.961], [-7.8, 5.25, 9.96], [-1.925, -3.885, 10.06], [-5.735, 3.521, 11.181], [-6.871, -6.792, 11.519], [-0.733, -1.939, 11.52], [-4.315, -7.09, 11.576], [-7.919, -1.211, 11.602], [-4.404, -1.529, 11.712], [-9.601, -3.008, 12.071], [-3.676, -4.366, 12.099], [-6.355, -3.047, 12.064], [-4.726, 1.682, 12.311], [-6.288, -9.107, 12.211], [-3.95, -9.004, 12.908], [-10.664, -5.616, 13.038], [-6.077, -0.114, 12.929], [-1.552, -0.192, 12.903], [-8.775, 1.062, 13.053], [-2.588, -6.345, 13.112], [-8.169, -4.622, 13.321], [-6.988, 2.9, 13.396], [-2.765, -2.212, 13.433], [-8.227, -7.277, 13.623], [-5.887, -5.586, 13.497], [-3.844, 0.22, 14.541], [-8.095, -1.592, 14.119], [-4.584, -3.691, 14.326], [-10.364, -3.145, 14.8], [-5.125, -9.829, 14.818], [-5.628, -1.559, 15.019], [-6.181, -7.379, 15.477], [-10.676, -5.611, 15.618], [-7.872, -3.792, 15.784], [-8.424, 0.637, 15.511], [-1.99, -1.286, 15.636], [-5.006, 2.279, 15.625], [-3.252, -6.302, 15.603], [-8.393, -6.39, 16.324], [-7.505, 3.012, 16.053], [-2.773, -3.688, 16.036], [-5.455, -4.996, 16.193], [-6.187, 0.294, 16.63], [-8.975, -1.446, 16.819], [-4.22, -8.225, 16.966], [-3.034, 1.535, 17.033], [-9.68, -4.176, 17.442], [-0.666, -0.078, 17.362], [-3.797, -1.262, 17.28], [-6.36, -2.536, 17.299], [-3.405, -5.682, 18.125], [-6.395, -6.942, 18.126], [-5.42, 2.665, 18.139], [-8.549, 1.188, 18.046], [-8.699, -6.02, 18.894], [-7.658, 3.58, 18.846], [-2.9, -3.172, 18.727], [-5.75, -4.587, 18.778], [-10.355, -2.359, 19.064], [-5.334, -9.323, 19.034], [-4.459, 0.465, 19.034], [-7.35, -0.934, 18.969], [-5.004, -1.952, 19.746], [-8.002, -3.319, 19.617], [-11.063, -4.965, 19.773], [-2.233, -0.593, 19.693], [-3.467, 2.51, 20.284], [-6.595, 1.091, 20.243], [-9.439, -0.335, 20.33], [-4.641, -7.255, 20.342], [-4.069, -4.452, 20.622], [-7.015, -5.734, 20.671], [-5.948, 3.816, 20.755], [-1.203, -3.017, 20.58], [-10.194, -2.871, 21.56], [-5.183, -9.782, 21.69], [-4.245, 0.124, 21.597], [-7.126, -1.434, 21.556], [-4.931, -2.582, 22.2], [-7.874, -3.819, 22.193], [-10.775, -5.36, 22.307], [-1.959, -1.078, 22.238], [-3.336, -6.168, 22.368], [-6.265, -7.532, 22.44], [-5.172, 2.226, 22.511], [-8.215, 0.84, 22.29], [-8.4, -6.36, 23.085], [-7.597, 3.236, 23.013], [-2.601, -3.614, 22.934], [-5.637, -5.068, 23.022], [-6.233, 0.171, 23.717], [-9.032, -1.224, 23.714], [-4.246, -8.183, 23.884], [-3.037, 1.539, 23.964], [-9.525, -4.02, 24.1], [-0.647, 0.015, 24.282], [-3.782, -1.307, 23.979], [-6.624, -2.704, 24.154], [-3.466, -5.515, 24.888], [-6.436, -6.969, 25.196], [-5.443, 2.745, 24.97], [-8.483, 1.366, 24.997]]}, "structure_relaxed_in_r2scan": {"lattice_angstrom": [[-7.841, 5.545, 0.0], [-3.921, -11.089, 0.0], [-1.552, -3.678, 40.965]], "species": ["As", "As", "As", "As", "As", "As", "As", "As", "Pd", "Pd", "Pd", "Pd", "Pd", "Pd", "Pd", "Ge", "Pd", "Pd", "Pd", "Pd", "Pd", "Si", "Ge", "Si", "Pd", "Ge", "Ge", "Si", "Pd", "Si", "Si", "Pd", "Si", "Si", "Ge", "Si", "Si", "Ge", "Ge", "Ge", "Si", "Ge", "Si", "Si", "Ge", "Si", "Ge", "Ge", "Ge", "Ge", "Si", "Si", "Si", "Si", "Si", "Si", "Si", "Ge", "Ge", "Ge", "Ge", "Ge", "Si", "Si", "Si", "Si", "Si", "Ge", "Ge", "Ge", "Ge", "Ge", "Si", "Si", "Si", "Si", "Si", "Ge", "Ge", "Ge", "Ge", "Ge", "Si", "Si", "Si", "Si", "Si", "Ge", "Ge", "Ge", "Ge", "Ge", "Si", "Si", "Si", "Si", "Si", "Ge", "Ge", "Ge", "Ge", "Ge", "Si", "Si", "Si", "Si", "Si", "Ge", "Ge", "Ge", "Ge", "Ge", "Si", "Si", "Si", "Si", "Si", "Ge", "Ge", "Ge", "Ge", "Ge", "Ge", "Ge", "Ge", "Si", "Ge", "Si", "Si", "Ge", "Si", "Si", "Si", "Si", "Si", "Ge", "Ge", "Si", "Ge", "Ge", "Si", "Ge", "Pd", "Ge", "Pd", "Pd", "Ge", "Ge", "Pd", "Pd", "Pd", "Si", "Pd", "Si", "Pd", "Pd", "Si", "Pd", "Si", "Ge", "Ge", "Pd", "Pd", "Pd", "Pd", "Pd", "Si", "Pd", "Pd", "As", "As", "As", "As", "As", "As", "As", "As", "Pd", "Pd", "Pd", "Pd", "Pd", "Pd", "Pd", "Pd", "Pd", "Pd", "Pd", "Pd", "Pd", "Pd", "Pd", "Pd", "As", "As", "As", "As", "As", "As", "As", "As", "Pd", "Pd", "Pd", "Pd", "Pd", "Pd", "Pd", "Pd", "Pd", "Pd", "Pd", "Pd", "Pd", "Pd", "Pd", "Pd", "As", "As", "As", "As", "As", "As", "As", "As", "Pd", "Pd", "Pd", "Pd", "Pd", "Pd", "Pd", "Pd", "Pd", "Pd", "Pd", "Pd", "Pd", "Pd", "Pd", "Pd"], "cartesian_positions_angstrom": [[-4.07, -0.909, -15.396], [-1.182, 0.538, -15.612], [-7.164, -2.423, -15.412], [-7.01, -7.051, -15.424], [-8.725, 1.427, -15.34], [-5.933, 2.76, -15.276], [-10.121, -3.886, -15.293], [-3.797, -5.808, -14.876], [-4.952, -8.155, -14.544], [-9.202, -1.022, -14.525], [-5.131, 0.885, -13.806], [-5.356, -1.856, -13.429], [-6.042, -5.552, -13.606], [-8.406, -3.755, -13.398], [-9.974, -6.66, -13.26], [-7.267, -0.267, -13.153], [-2.201, 0.416, -13.363], [-7.795, 2.217, -13.047], [-3.732, -4.05, -13.021], [-7.472, -8.026, -13.081], [-11.214, -4.159, -12.908], [-6.035, -3.712, -12.148], [-8.006, -5.857, -12.042], [-5.573, 2.42, -12.008], [-3.975, -6.932, -12.07], [-3.549, -1.093, -11.932], [-0.427, -0.938, -12.047], [-5.493, -8.766, -12.006], [-9.4, 0.012, -11.887], [-1.982, -3.01, -11.748], [-9.799, -2.617, -11.713], [-7.496, -1.935, -11.413], [-3.916, -5.708, -9.982], [-7.846, -0.069, -9.865], [-5.879, 1.358, -9.845], [-3.893, -0.008, -9.792], [-7.881, 5.515, -9.803], [-9.884, -4.075, -9.744], [-5.849, -4.226, -9.78], [-1.951, 1.404, -9.781], [-7.904, -5.426, -9.7], [-2.017, -4.217, -9.646], [-5.889, 2.739, -7.863], [-5.867, -2.773, -7.86], [-3.922, -6.907, -7.877], [-5.875, -8.291, -7.844], [-7.87, -6.96, -7.861], [-3.917, -1.388, -7.832], [-7.83, 4.132, -7.849], [-7.841, -1.403, -7.859], [-9.832, -2.752, -7.773], [-1.959, -2.756, -7.763], [-3.922, 0.006, -5.877], [-7.845, -5.553, -5.896], [-0.002, -0.005, -5.888], [-3.936, -5.544, -5.895], [-7.837, -0.015, -5.888], [-5.885, -4.154, -5.893], [-5.887, 1.377, -5.886], [-1.962, -4.183, -5.853], [-1.963, 1.39, -5.892], [-9.802, -4.17, -5.859], [-5.881, -8.317, -3.921], [-5.881, -2.772, -3.921], [-9.802, -2.772, -3.921], [-1.96, -2.772, -3.921], [-5.881, 2.772, -3.921], [-3.921, -1.386, -3.921], [-7.841, -6.931, -3.921], [-7.841, 4.158, -3.921], [-3.921, -6.931, -3.921], [-7.841, -1.386, -3.921], [-3.921, -5.545, -1.96], [-3.921, 0.0, -1.96], [-7.841, 0.0, -1.96], [-11.762, -5.545, -1.96], [-7.841, -5.545, -1.96], [-1.96, 1.386, -1.96], [-5.881, -4.158, -1.96], [-9.802, -4.158, -1.96], [-1.96, -4.158, -1.96], [-5.881, 1.386, -1.96], [-1.96, -2.772, 0.0], [-5.881, -8.317, 0.0], [-5.881, 2.772, 0.0], [-9.802, -2.772, 0.0], [-5.881, -2.772, 0.0], [-3.921, -6.931, 0.0], [-3.921, -1.386, 0.0], [-7.841, -1.386, 0.0], [-7.841, 4.158, 0.0], [-7.841, -6.931, 0.0], [-11.762, -5.545, 1.96], [-3.921, -5.545, 1.96], [-7.841, -5.545, 1.96], [-7.841, 0.0, 1.96], [-3.921, 0.0, 1.96], [-1.96, -4.158, 1.96], [-1.96, 1.386, 1.96], [-5.881, 1.386, 1.96], [-9.802, -4.158, 1.96], [-5.881, -4.158, 1.96], [-9.802, -2.772, 3.921], [-1.96, -2.772, 3.921], [-5.881, -2.772, 3.921], [-5.881, 2.772, 3.921], [-5.881, -8.317, 3.921], [-7.841, 4.158, 3.921], [-3.921, -6.931, 3.921], [-7.841, -6.931, 3.921], [-7.841, -1.386, 3.921], [-3.921, -1.386, 3.921], [-7.88, 0.005, 5.861], [0.003, 0.007, 5.876], [-3.908, 0.027, 5.851], [-7.844, -5.547, 5.874], [-3.937, -5.572, 5.929], [-9.806, -4.145, 5.915], [-1.991, -4.162, 5.901], [-5.892, -4.165, 5.889], [-5.894, 1.364, 5.854], [-1.94, 1.409, 5.913], [-3.938, -1.408, 7.745], [-7.818, -6.972, 7.801], [-7.85, 4.137, 7.802], [-5.933, -2.697, 7.793], [-7.906, -1.349, 7.832], [-5.879, 2.773, 7.782], [-1.981, -2.772, 7.866], [-3.918, -6.919, 7.978], [-9.826, -2.813, 7.946], [-5.867, -8.364, 7.953], [-7.835, -5.537, 9.708], [-7.916, 0.186, 9.69], [-3.98, -0.102, 9.715], [-5.846, 1.432, 9.776], [-5.957, -4.001, 9.776], [-3.963, -5.342, 9.864], [-1.964, 1.18, 9.874], [-9.876, -4.269, 9.936], [-7.837, 5.272, 9.916], [-1.919, -3.857, 10.049], [-5.703, 3.552, 11.137], [-6.815, -6.752, 11.496], [-0.683, -1.916, 11.511], [-4.265, -7.028, 11.63], [-7.927, -1.236, 11.566], [-4.396, -1.495, 11.699], [-9.607, -3.021, 12.065], [-3.627, -4.312, 12.104], [-6.332, -3.017, 12.058], [-4.719, 1.754, 12.278], [-6.257, -9.046, 12.196], [-3.944, -9.04, 12.868], [-10.667, -5.652, 13.006], [-6.124, -0.042, 12.874], [-1.493, -0.137, 12.862], [-8.778, 1.095, 13.159], [-2.535, -6.31, 13.121], [-8.159, -4.621, 13.27], [-6.939, 2.854, 13.391], [-2.723, -2.14, 13.437], [-8.163, -7.241, 13.604], [-5.854, -5.528, 13.504], [-3.853, 0.362, 14.325], [-8.085, -1.602, 14.088], [-4.532, -3.633, 14.322], [-10.39, -3.186, 14.769], [-5.207, -9.689, 14.806], [-5.612, -1.511, 14.947], [-6.152, -7.346, 15.495], [-10.637, -5.705, 15.554], [-7.863, -3.698, 15.738], [-8.335, 0.58, 15.602], [-2.1, -1.116, 15.649], [-5.134, 2.345, 15.607], [-3.282, -6.253, 15.577], [-8.351, -6.374, 16.275], [-7.675, 2.996, 16.06], [-2.672, -3.631, 15.979], [-5.432, -4.923, 16.173], [-6.043, 0.242, 16.688], [-9.022, -1.524, 16.805], [-4.163, -8.234, 16.983], [-3.095, 1.422, 17.028], [-9.664, -4.233, 17.404], [-0.622, -0.023, 17.283], [-3.77, -1.35, 17.394], [-6.355, -2.527, 17.328], [-3.384, -5.687, 18.081], [-6.382, -6.997, 18.101], [-5.406, 2.63, 18.152], [-8.49, 1.102, 18.077], [-8.66, -6.03, 18.863], [-7.692, 3.614, 18.786], [-2.886, -3.226, 18.763], [-5.729, -4.593, 18.741], [-10.368, -2.399, 19.042], [-5.419, -9.286, 19.02], [-4.443, 0.44, 19.047], [-7.312, -0.931, 18.995], [-5.023, -1.973, 19.786], [-8.044, -3.298, 19.566], [-11.113, -4.859, 19.735], [-2.129, -0.555, 19.658], [-3.485, 2.645, 20.392], [-6.57, 1.136, 20.339], [-9.493, -0.309, 20.367], [-4.658, -7.234, 20.356], [-4.091, -4.474, 20.613], [-6.984, -5.658, 20.63], [-6.007, 3.902, 20.666], [-1.183, -3.024, 20.543], [-10.215, -2.83, 21.571], [-5.199, -9.728, 21.708], [-4.184, 0.158, 21.558], [-7.138, -1.426, 21.533], [-4.943, -2.641, 22.207], [-7.88, -3.799, 22.156], [-10.796, -5.356, 22.281], [-1.93, -1.086, 22.181], [-3.351, -6.157, 22.407], [-6.191, -7.513, 22.531], [-5.178, 2.264, 22.431], [-8.219, 0.811, 22.297], [-8.391, -6.405, 22.994], [-7.567, 3.195, 22.935], [-2.602, -3.65, 22.886], [-5.619, -5.075, 23.022], [-6.189, 0.112, 23.674], [-9.011, -1.28, 23.706], [-4.209, -8.316, 24.02], [-3.003, 1.506, 24.012], [-9.471, -4.077, 24.048], [-0.688, -0.091, 24.257], [-3.759, -1.326, 23.918], [-6.618, -2.74, 24.156], [-3.466, -5.552, 24.956], [-6.382, -6.991, 25.165], [-5.448, 2.678, 24.904], [-8.445, 1.285, 24.932]]}}], "notes_on_the_results": {"notes": ["in all of its cells the two crystals have mixed, so the interface isn't abrupt: the barrier there is that of the mixed layer found, and not of the contact's own crystal and face, and the interface energy includes the heat of that reaction, as far as this thin cell and short search let it go", "the search could add or remove atoms at the chemical potentials given, as if from a reservoir, and the interface energy includes what that gained; had the two crystals been their only source, with pure elements left over, the same cells would give 0.41 J/m², or less if those elements reacted in turn"]}, "run_times": ["structure search with the learned potential PET-MAD, 4 runs (146 to 241 atoms): 681 to 1,170 s each on 16 vCPUs (AMD EPYC, Intel Xeon).", "r²SCAN relaxation in our DFT code, 3 runs (146 to 195 atoms): 209 to 424 s each on 16 vCPUs (AMD EPYC, Intel Xeon).", "r²SCAN single point in our DFT code (146 atoms): 1,147 s on 16 vCPUs (AMD EPYC).", "r²SCAN single point in our DFT code, 3 runs (162 to 241 atoms): 146 to 282 s each on 60 vCPUs (AMD EPYC).", "r²SCAN relaxation in our DFT code (241 atoms): 409 s on 60 vCPUs (AMD EPYC)."]}